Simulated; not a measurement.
{"formula": "WNi2", "space_group": "Immm", "property": "Bader charges", "method": {"name": "r²SCAN, with Bader's analysis of the density", "program": "our DFT code", "known_error": "In our tests on over 100 crystals, our DFT code's and VASP's mean charges of an element differed by 0.01 e in the median, and by about 0.3 e at most, in perchlorates, where our DFT code's match a calculation with all the electrons."}, "notes": ["A Bader charge is not an oxidation state: in a salt it's usually smaller, and in an alloy it also counts how the atoms share the space.", "Our own script averages the atoms' charges, and gives any maximum of the density on a bond between two like atoms of a non-metal or metalloid to those atoms.", "Electrons between the atoms, as in an electride, count as an atom's unless the density has a maximum there.", "The values leave out spin–orbit coupling."], "values": {"mean_charges_e": {"W": 0.64, "Ni": -0.32}, "mean_basin_volumes_Å3": {"W": 13.9, "Ni": 11.2}}, "structure": {"cell": {"a": 2.634, "b": 3.605, "c": 7.652}, "sites": [["W", "2a", 0, 0, 0], ["Ni", "4i", 0, 0, 0.3308]], "relaxed_in": "r²SCAN", "starting_structure": "a calculated one, made by putting other elements into a structure from the Materials Project or the Crystallography Open Database and relaxing it with the learned potential PET-OMat"}, "ground_state": {"method": "r²SCAN", "program": "our DFT code", "energy_above_hull_meV_per_atom": 24, "magnetic_order": "none"}, "run_times": {"this_property": ["Our DFT code, r²SCAN single point with Bader charges (3 atoms, 6,000 k-points): 30 s on 4 vCPUs (AMD EPYC)."]}}